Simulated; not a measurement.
{"material": "amorphous BaO on Si", "family": "amorphous insulators on silicon, germanium and other cubic channels", "design": {"channel": "Si", "host": "Ba", "guest": null, "share": 0.3, "nitrogen": 0}, "what": "one periodic stack of amorphous BaO and Si(001), with two interfaces", "formula": "Ba49O65Si88", "method": "A stack is periodic, with two abrupt interfaces on Si(001), and has no native oxide, interlayer, hydrogen or fixed charge. The insulator has just enough extra anions to take the electrons of the faces' cut bonds. The insulator was melted and quenched between the faces by the learned potential PET-MAD, with every mass set to 25 u, under restraints that keep the channel whole, its back bonds free of anions, the anions apart and the film unpolarised. Then r²SCAN relaxed it for up to about eight steps at one k-point, with the channel's inner planes held, and lined up the two sides by the potentials at their atoms. The insulator's edges are medians over 6 cells of the glass alone, which PET-MAD quenched and r²SCAN relaxed. They are from PBE0 with 1/ε∞ of exact exchange, in one snapshot of PET-MAD's zero-point and 300 K vibrations. The channel's edges are HSE06's at r²SCAN's lattice, with the valence edge raised as spin–orbit coupling raises r²SCAN's. The code is our DFT code, but for the channel's lattice and spin–orbit shift and the glass's ε∞, which are VASP's.", "check_against_measurements": {"summary": "This method failed its check, against internal photoemission from one group on 12 channels and photoemission from seven groups on silicon. Between channels, a change in the insulator's conduction edge over the channel's valence edge was 0.68 eV off (root mean square), where 0.5 was allowed and predicting no change gives 0.70. A change of insulator was 0.69 eV off for electrons, against 0.64, and 0.87 for holes, against 0.92. Without silica, both were about twice as far off as predicting no change. Against internal photoemission, the conduction edges of insulators other than silica lay 0.5 eV too low on silicon, on average, and 0.5 eV too high on germanium. Barriers for holes were 0.7 eV too high on average, and Al₂O₃'s and HfO₂'s on silicon 0.9 to 2.3 eV too high. Nine of the alloy channels weren't compared, SiGe among them. The channel's gap, which the barrier for electrons subtracts, is unchecked, as are the density, the permittivity and the bonds.", "properties": {}}, "caveats": ["The potential feels no long-range field, and it sets where the ions near the interface end up, and so the interface's dipole. Melting eight pairs again in r²SCAN moved their mean barriers by up to 0.7 eV, and the standard errors leave that out.", "A stack has a gap if r²SCAN gives it over 0.3 eV at its one k-point. The others are averaged in, and the mean is unsound if they are the majority.", "By our own rule, a cell is partly crystallised if its cations' strongest Bragg peak is over half a perfect crystal's. Glassy ones have 0.15 to 0.4 of it, and some lie between.", "The hybrid's gaps of these glasses can miss those of real films by about 2 eV either way. Silica's is 9.9 eV against a measured 8.9 (Afanas'ev and Stesmans, 2000)."], "this_stack": {"electron_barrier_ev": 0.633, "hole_barrier_ev": 1.946, "r2scan_gap_at_one_k_point_ev": 0.971}, "mean_of_all_stacks": {"electron_barrier_ev": null, "hole_barrier_ev": null, "percent_with_a_gap": 40.0}, "partly_crystallised": false, "strongest_bragg_peak_of_the_cations": 0.273, "mean_atom_of_the_channel_faces": {"bonds_to_insulator_anions": 2.0, "bonds_to_insulator_cations": 0.0, "bonds_along_the_face": 0.0, "share_with_under_four_bonds": 0.0}, "largest_force_left_ev_angstrom": 0.186, "quench_ps": 14.1, "structure_from_learned_potential": {"lattice_angstrom": [[10.88, 0.0, 0.0], [0.0, 10.88, 0.0], [0.0, 0.0, 37.931]], "sites_fractional": [["Si", 0.0241, 0.0146, 0.3598], ["Si", 0.2279, 0.2344, 0.3627], ["Si", 0.0124, 0.5192, 0.3573], ["Si", 0.2285, 0.7329, 0.3586], ["Si", 0.505, 0.0248, 0.3613], ["Si", 0.7313, 0.2298, 0.3581], ["Si", 0.5217, 0.5079, 0.3591], ["Si", 0.7273, 0.7233, 0.3609], ["Si", 0.1213, 0.3711, 0.3243], ["Si", 0.3679, 0.1295, 0.3245], ["Si", 0.1269, 0.8761, 0.3224], ["Si", 0.3754, 0.621, 0.3251], ["Si", 0.6286, 0.3737, 0.3221], ["Si", 0.8758, 0.1193, 0.3239], ["Si", 0.6191, 0.8751, 0.3267], ["Si", 0.8716, 0.6282, 0.3226], ["Si", 0.9974, 0.2481, 0.2875], ["Si", 0.2514, 0.0013, 0.287], ["Si", 0.9985, 0.7523, 0.2869], ["Si", 0.2496, 0.4972, 0.2881], ["Si", 0.4975, 0.25, 0.2874], ["Si", 0.7478, 0.9949, 0.2882], ["Si", 0.4982, 0.7498, 0.2885], ["Si", 0.7513, 0.5, 0.2865], ["Si", 0.125, 0.125, 0.251], ["Si", 0.375, 0.375, 0.251], ["Si", 0.125, 0.625, 0.251], ["Si", 0.375, 0.875, 0.251], ["Si", 0.625, 0.125, 0.251], ["Si", 0.875, 0.375, 0.251], ["Si", 0.625, 0.625, 0.251], ["Si", 0.875, 0.875, 0.251], ["Si", 0.0, 0.0, 0.2151], ["Si", 0.25, 0.25, 0.2151], ["Si", 0.0, 0.5, 0.2151], ["Si", 0.25, 0.75, 0.2151], ["Si", 0.5, 0.0, 0.2151], ["Si", 0.75, 0.25, 0.2151], ["Si", 0.5, 0.5, 0.2151], ["Si", 0.75, 0.75, 0.2151], ["Si", 0.125, 0.375, 0.1793], ["Si", 0.375, 0.125, 0.1793], ["Si", 0.125, 0.875, 0.1793], ["Si", 0.375, 0.625, 0.1793], ["Si", 0.625, 0.375, 0.1793], ["Si", 0.875, 0.125, 0.1793], ["Si", 0.625, 0.875, 0.1793], ["Si", 0.875, 0.625, 0.1793], ["Si", 0.0, 0.25, 0.1434], ["Si", 0.25, 0.0, 0.1434], ["Si", 0.0, 0.75, 0.1434], ["Si", 0.25, 0.5, 0.1434], ["Si", 0.5, 0.25, 0.1434], ["Si", 0.75, 0.0, 0.1434], ["Si", 0.5, 0.75, 0.1434], ["Si", 0.75, 0.5, 0.1434], ["Si", 0.125, 0.125, 0.1076], ["Si", 0.375, 0.375, 0.1076], ["Si", 0.125, 0.625, 0.1076], ["Si", 0.375, 0.875, 0.1076], ["Si", 0.625, 0.125, 0.1076], ["Si", 0.875, 0.375, 0.1076], ["Si", 0.625, 0.625, 0.1076], ["Si", 0.875, 0.875, 0.1076], ["Si", 0.9998, 0.0009, 0.0703], ["Si", 0.2452, 0.2538, 0.0716], ["Si", 0.9999, 0.5024, 0.0719], ["Si", 0.2492, 0.7487, 0.0707], ["Si", 0.4995, 0.0039, 0.0724], ["Si", 0.7506, 0.2477, 0.0701], ["Si", 0.5037, 0.4985, 0.0714], ["Si", 0.745, 0.7531, 0.0725], ["Si", 0.1273, 0.3848, 0.0345], ["Si", 0.371, 0.1263, 0.0373], ["Si", 0.1178, 0.8686, 0.0338], ["Si", 0.3834, 0.627, 0.0356], ["Si", 0.6227, 0.3707, 0.0339], ["Si", 0.8795, 0.1277, 0.0322], ["Si", 0.6265, 0.8835, 0.0363], ["Si", 0.8652, 0.6231, 0.0381], ["Si", 0.9848, 0.2833, 0.9979], ["Si", 0.2654, 0.9834, 0.0022], ["Si", 0.9675, 0.7546, 0.0002], ["Si", 0.2781, 0.4887, 0.9994], ["Si", 0.4754, 0.2624, 0.9994], ["Si", 0.7666, 0.9822, 0.9976], ["Si", 0.4854, 0.7779, 0.0011], ["Si", 0.7637, 0.4854, 0.9998], ["O", 0.4696, 0.0012, 0.402], ["O", 0.4704, 0.3845, 0.8786], ["O", 0.6146, 0.1325, 0.3652], ["O", 0.1011, 0.8324, 0.4731], ["O", 0.9652, 0.4907, 0.3965], ["Ba", 0.9428, 0.9748, 0.4993], ["O", 0.0785, 0.8416, 0.7874], ["Ba", 0.661, 0.1849, 0.5218], ["O", 0.5045, 0.7398, 0.7145], ["O", 0.1949, 0.1523, 0.874], ["O", 0.1191, 0.4826, 0.4756], ["O", 0.8549, 0.3262, 0.5529], ["O", 0.551, 0.2078, 0.5905], ["Ba", 0.6402, 0.8486, 0.7554], ["O", 0.6181, 0.4271, 0.6843], ["O", 0.6281, 0.6625, 0.8839], ["Ba", 0.7488, 0.1641, 0.7998], ["Ba", 0.8011, 0.2907, 0.7034], ["Ba", 0.2564, 0.2981, 0.9247], ["O", 0.7734, 0.7573, 0.4004], ["O", 0.3697, 0.8753, 0.9948], ["O", 0.4448, 0.9902, 0.7867], ["O", 0.9912, 0.6889, 0.9631], ["Ba", 0.3138, 0.5252, 0.8406], ["O", 0.08, 0.1375, 0.4727], ["Ba", 0.2511, 0.6921, 0.5091], ["O", 0.8716, 0.3819, 0.9903], ["Ba", 0.163, 0.6908, 0.9153], ["Ba", 0.6716, 0.2108, 0.9091], ["Ba", 0.2799, 0.5287, 0.4254], ["Ba", 0.493, 0.5122, 0.7422], ["O", 0.7263, 0.0145, 0.4747], ["O", 0.3185, 0.5498, 0.5621], ["O", 0.8262, 0.7622, 0.7258], ["O", 0.2855, 0.9896, 0.6278], ["O", 0.4876, 0.4525, 0.3974], ["Ba", 0.997, 0.9682, 0.739], ["Ba", 0.2254, 0.9884, 0.4348], ["Ba", 0.5313, 0.498, 0.5299], ["O", 0.5369, 0.7592, 0.9616], ["O", 0.2912, 0.7771, 0.8627], ["Ba", 0.7765, 0.7734, 0.9249], ["O", 0.9808, 0.4383, 0.7179], ["Ba", 0.9858, 0.6482, 0.7553], ["Ba", 0.9634, 0.1467, 0.5796], ["O", 0.8722, 0.8718, 0.9898], ["O", 0.2269, 0.4033, 0.6455], ["O", 0.2384, 0.3586, 0.801], ["Ba", 0.6442, 0.4806, 0.8398], ["Ba", 0.778, 0.4074, 0.6116], ["O", 0.2374, 0.0368, 0.9632], ["O", 0.9831, 0.9582, 0.3975], ["Ba", 0.9982, 0.2789, 0.4249], ["Ba", 0.7828, 0.737, 0.5781], ["Ba", 0.1562, 0.1753, 0.6512], ["O", 0.9693, 0.1713, 0.7818], ["O", 0.778, 0.2511, 0.3979], ["Ba", 0.9292, 0.45, 0.9215], ["Ba", 0.2231, 0.2836, 0.5035], ["O", 0.5978, 0.5558, 0.5943], ["O", 0.2526, 0.5377, 0.9603], ["Ba", 0.5122, 0.5429, 0.9322], ["O", 0.1306, 0.4703, 0.8873], ["O", 0.634, 0.8276, 0.6245], ["O", 0.1802, 0.2252, 0.5696], ["O", 0.4172, 0.8446, 0.5419], ["O", 0.7193, 0.6592, 0.5121], ["O", 0.2622, 0.2854, 0.4014], ["O", 0.4403, 0.622, 0.4729], ["O", 0.5779, 0.3164, 0.7848], ["Ba", 0.1303, 0.2858, 0.7466], ["O", 0.1242, 0.1235, 0.3727], ["Ba", 0.4321, 0.7369, 0.5982], ["Ba", 0.4606, 0.391, 0.6261], ["O", 0.9244, 0.5819, 0.6167], ["Ba", 0.7471, 0.9918, 0.4119], ["Ba", 0.6884, 0.6744, 0.6725], ["O", 0.6946, 0.0845, 0.7398], ["Ba", 0.0041, 0.7236, 0.4229], ["O", 0.8909, 0.2008, 0.6433], ["Ba", 0.5285, 0.2415, 0.4344], ["Ba", 0.3023, 0.8013, 0.7709], ["Ba", 0.3633, 0.0716, 0.5696], ["Ba", 0.1353, 0.4491, 0.585], ["O", 0.8133, 0.9788, 0.5639], ["O", 0.0326, 0.2572, 0.958], ["O", 0.726, 0.0173, 0.9577], ["Ba", 0.1161, 0.9325, 0.8473], ["O", 0.16, 0.7379, 0.7145], ["Ba", 0.5062, 0.8244, 0.847], ["O", 0.7256, 0.537, 0.9615], ["Ba", 0.4798, 0.1558, 0.7429], ["Ba", 0.3997, 0.1835, 0.8365], ["Ba", 0.6888, 0.0473, 0.6205], ["Ba", 0.4649, 0.9847, 0.9356], ["Ba", 0.0504, 0.2923, 0.841], ["O", 0.3753, 0.3737, 0.9907], ["O", 0.2022, 0.0784, 0.7122], ["Ba", 0.0151, 0.0193, 0.9424], ["O", 0.623, 0.6167, 0.369], ["O", 0.9843, 0.8606, 0.8977], ["Ba", 0.8773, 0.4739, 0.5048], ["O", 0.5069, 0.2104, 0.9607], ["O", 0.5535, 0.0553, 0.8769], ["O", 0.4865, 0.6448, 0.7985], ["O", 0.1246, 0.6211, 0.3652], ["O", 0.8174, 0.3396, 0.8712], ["Ba", 0.5752, 0.8358, 0.4958], ["Ba", 0.3124, 0.8856, 0.684], ["Ba", 0.6429, 0.5701, 0.4413], ["O", 0.2496, 0.7747, 0.3988], ["O", 0.4384, 0.2014, 0.4937], ["O", 0.6829, 0.3798, 0.4782], ["Ba", 0.0763, 0.5679, 0.6703]]}, "structure_after_r2scan": {"lattice_angstrom": [[10.88, 0.0, 0.0], [0.0, 10.88, 0.0], [0.0, 0.0, 37.931]], "sites_fractional": [["Si", 0.0294, 0.0137, 0.3591], ["Si", 0.2253, 0.2418, 0.3613], ["Si", 0.0072, 0.5233, 0.3576], ["Si", 0.23, 0.7278, 0.3583], ["Si", 0.5105, 0.0304, 0.3619], ["Si", 0.7379, 0.2324, 0.3574], ["Si", 0.5311, 0.5066, 0.3591], ["Si", 0.731, 0.728, 0.3577], ["Si", 0.1165, 0.3749, 0.3238], ["Si", 0.3701, 0.1332, 0.3252], ["Si", 0.1321, 0.875, 0.3222], ["Si", 0.3771, 0.6164, 0.3255], ["Si", 0.6335, 0.3741, 0.3214], ["Si", 0.878, 0.1175, 0.3235], ["Si", 0.6178, 0.8792, 0.3259], ["Si", 0.8736, 0.6305, 0.3208], ["Si", 0.9976, 0.2481, 0.2871], ["Si", 0.2544, 0.0035, 0.2871], ["Si", 0.0015, 0.7543, 0.2863], ["Si", 0.2487, 0.4972, 0.288], ["Si", 0.4993, 0.251, 0.2874], ["Si", 0.7481, 0.9958, 0.2878], ["Si", 0.4978, 0.7488, 0.2886], ["Si", 0.7529, 0.5013, 0.2857], ["Si", 0.125, 0.125, 0.251], ["Si", 0.375, 0.375, 0.251], ["Si", 0.125, 0.625, 0.251], ["Si", 0.375, 0.875, 0.251], ["Si", 0.625, 0.125, 0.251], ["Si", 0.875, 0.375, 0.251], ["Si", 0.625, 0.625, 0.251], ["Si", 0.875, 0.875, 0.251], ["Si", 0.0, 0.0, 0.2151], ["Si", 0.25, 0.25, 0.2151], ["Si", 0.0, 0.5, 0.2151], ["Si", 0.25, 0.75, 0.2151], ["Si", 0.5, 0.0, 0.2151], ["Si", 0.75, 0.25, 0.2151], ["Si", 0.5, 0.5, 0.2151], ["Si", 0.75, 0.75, 0.2151], ["Si", 0.125, 0.375, 0.1793], ["Si", 0.375, 0.125, 0.1793], ["Si", 0.125, 0.875, 0.1793], ["Si", 0.375, 0.625, 0.1793], ["Si", 0.625, 0.375, 0.1793], ["Si", 0.875, 0.125, 0.1793], ["Si", 0.625, 0.875, 0.1793], ["Si", 0.875, 0.625, 0.1793], ["Si", 0.0, 0.25, 0.1434], ["Si", 0.25, 0.0, 0.1434], ["Si", 0.0, 0.75, 0.1434], ["Si", 0.25, 0.5, 0.1434], ["Si", 0.5, 0.25, 0.1434], ["Si", 0.75, 0.0, 0.1434], ["Si", 0.5, 0.75, 0.1434], ["Si", 0.75, 0.5, 0.1434], ["Si", 0.125, 0.125, 0.1076], ["Si", 0.375, 0.375, 0.1076], ["Si", 0.125, 0.625, 0.1076], ["Si", 0.375, 0.875, 0.1076], ["Si", 0.625, 0.125, 0.1076], ["Si", 0.875, 0.375, 0.1076], ["Si", 0.625, 0.625, 0.1076], ["Si", 0.875, 0.875, 0.1076], ["Si", 0.0006, 0.9997, 0.0704], ["Si", 0.2477, 0.2513, 0.0714], ["Si", 0.0007, 0.5008, 0.0719], ["Si", 0.2501, 0.7485, 0.0708], ["Si", 0.5005, 0.0023, 0.0722], ["Si", 0.7514, 0.2479, 0.0702], ["Si", 0.5037, 0.4978, 0.0714], ["Si", 0.7467, 0.7514, 0.0723], ["Si", 0.1273, 0.381, 0.0347], ["Si", 0.3733, 0.1239, 0.0365], ["Si", 0.1199, 0.8684, 0.034], ["Si", 0.3807, 0.6239, 0.0357], ["Si", 0.6243, 0.3712, 0.0339], ["Si", 0.8787, 0.1254, 0.0327], ["Si", 0.6257, 0.8794, 0.0361], ["Si", 0.8667, 0.621, 0.0377], ["Si", 0.9856, 0.2782, 0.9984], ["Si", 0.2674, 0.9803, 0.0014], ["Si", 0.9714, 0.7531, 0.0006], ["Si", 0.2759, 0.4844, 0.9995], ["Si", 0.4786, 0.2629, 0.9993], ["Si", 0.7679, 0.979, 0.9982], ["Si", 0.4844, 0.7719, 0.0012], ["Si", 0.7671, 0.4825, 0.9993], ["O", 0.4785, 0.9999, 0.4024], ["O", 0.4942, 0.3752, 0.8764], ["O", 0.6203, 0.1374, 0.3658], ["O", 0.1339, 0.8316, 0.4724], ["O", 0.9498, 0.4975, 0.3959], ["Ba", 0.9535, 0.9601, 0.4941], ["O", 0.106, 0.8694, 0.785], ["Ba", 0.7276, 0.2036, 0.5254], ["O", 0.5473, 0.7584, 0.7092], ["O", 0.2008, 0.1525, 0.8716], ["O", 0.1297, 0.4742, 0.4705], ["O", 0.9229, 0.3347, 0.552], ["O", 0.6158, 0.235, 0.5911], ["Ba", 0.6692, 0.8842, 0.7494], ["O", 0.6686, 0.4581, 0.6784], ["O", 0.6328, 0.6583, 0.8839], ["Ba", 0.766, 0.181, 0.7885], ["Ba", 0.8448, 0.3066, 0.7006], ["Ba", 0.2589, 0.2859, 0.9258], ["O", 0.7836, 0.7634, 0.3964], ["O", 0.3694, 0.8696, 0.9937], ["O", 0.4765, 0.0057, 0.7855], ["O", 0.997, 0.6904, 0.9628], ["Ba", 0.3357, 0.5274, 0.8388], ["O", 0.0989, 0.1311, 0.4726], ["Ba", 0.3018, 0.7243, 0.5091], ["O", 0.8745, 0.3785, 0.9898], ["Ba", 0.1714, 0.6888, 0.9152], ["Ba", 0.6758, 0.2166, 0.9073], ["Ba", 0.3059, 0.5338, 0.4257], ["Ba", 0.5381, 0.5361, 0.7386], ["O", 0.7313, 0.0517, 0.4704], ["O", 0.3571, 0.5833, 0.5618], ["O", 0.8669, 0.7957, 0.7244], ["O", 0.3446, 0.0073, 0.6242], ["O", 0.5086, 0.449, 0.398], ["Ba", 0.0445, 0.9826, 0.7309], ["Ba", 0.2357, 0.9878, 0.4297], ["Ba", 0.5417, 0.478, 0.5268], ["O", 0.5379, 0.7498, 0.9618], ["O", 0.3037, 0.7701, 0.8617], ["Ba", 0.7797, 0.7653, 0.9266], ["O", 0.0176, 0.4785, 0.713], ["Ba", 0.0167, 0.672, 0.7542], ["Ba", 0.0249, 0.1494, 0.5764], ["O", 0.8749, 0.8698, 0.9902], ["O", 0.2804, 0.4279, 0.6454], ["O", 0.2501, 0.3597, 0.8003], ["Ba", 0.6655, 0.4814, 0.839], ["Ba", 0.8325, 0.4227, 0.608], ["O", 0.2393, 0.0333, 0.9621], ["O", 0.9948, 0.9546, 0.3972], ["Ba", 0.009, 0.292, 0.4269], ["Ba", 0.8283, 0.7547, 0.5742], ["Ba", 0.2166, 0.1972, 0.6471], ["O", 0.9684, 0.207, 0.7601], ["O", 0.789, 0.2569, 0.3966], ["Ba", 0.9436, 0.4499, 0.9229], ["Ba", 0.2391, 0.2852, 0.5008], ["O", 0.6542, 0.5742, 0.586], ["O", 0.2472, 0.5284, 0.9598], ["Ba", 0.5162, 0.5355, 0.9317], ["O", 0.1425, 0.4661, 0.8852], ["O", 0.6938, 0.8428, 0.6214], ["O", 0.2381, 0.2447, 0.5697], ["O", 0.4693, 0.8703, 0.5384], ["O", 0.8155, 0.7248, 0.4898], ["O", 0.2546, 0.2989, 0.3996], ["O", 0.4798, 0.6246, 0.4737], ["O", 0.6154, 0.35, 0.7792], ["Ba", 0.1581, 0.3148, 0.7414], ["O", 0.1256, 0.127, 0.3709], ["Ba", 0.4865, 0.7581, 0.5945], ["Ba", 0.517, 0.421, 0.6257], ["O", 0.9777, 0.6049, 0.6105], ["Ba", 0.7614, 0.9945, 0.4087], ["Ba", 0.743, 0.694, 0.671], ["O", 0.6923, 0.1096, 0.7293], ["Ba", 0.0103, 0.7196, 0.4273], ["O", 0.9464, 0.213, 0.6397], ["Ba", 0.5784, 0.2468, 0.4417], ["Ba", 0.3321, 0.8206, 0.7697], ["Ba", 0.4271, 0.1004, 0.5666], ["Ba", 0.182, 0.4672, 0.5842], ["O", 0.8552, 0.0011, 0.5592], ["O", 0.0347, 0.2496, 0.9585], ["O", 0.7287, 0.0133, 0.9578], ["Ba", 0.1323, 0.9283, 0.8486], ["O", 0.1951, 0.7737, 0.7118], ["Ba", 0.5216, 0.8256, 0.8472], ["O", 0.7311, 0.5318, 0.9603], ["Ba", 0.4811, 0.1811, 0.7425], ["Ba", 0.4096, 0.1799, 0.8378], ["Ba", 0.7434, 0.066, 0.6216], ["Ba", 0.4815, 0.9857, 0.9387], ["Ba", 0.0641, 0.3024, 0.8401], ["O", 0.3764, 0.3723, 0.9909], ["O", 0.2646, 0.1075, 0.7095], ["Ba", 0.014, 0.0128, 0.9429], ["O", 0.6269, 0.6222, 0.367], ["O", 0.989, 0.8546, 0.8971], ["Ba", 0.9234, 0.5049, 0.5051], ["O", 0.5123, 0.216, 0.9599], ["O", 0.5529, 0.0514, 0.8787], ["O", 0.4947, 0.657, 0.7955], ["O", 0.1223, 0.6211, 0.3665], ["O", 0.8341, 0.3439, 0.871], ["Ba", 0.6147, 0.8466, 0.4882], ["Ba", 0.3647, 0.9071, 0.6814], ["Ba", 0.686, 0.5735, 0.4373], ["O", 0.2604, 0.7696, 0.3981], ["O", 0.4759, 0.2587, 0.5017], ["O", 0.7353, 0.3979, 0.4807], ["Ba", 0.1265, 0.5992, 0.6669]]}, "definitions": "The barrier for holes is the channel's valence edge less the insulator's, and that for electrons is the insulator's conduction edge less the channel's. By our own rule, the glass's valence edge passes over one filled level for every 20 anions, which in oxides usually puts it 0.2 to 0.7 eV under the highest, and with nitrogen can put it further. Its conduction edge passes over up to as many empty levels that are spread over fewer than ten atoms.", "notes_on_the_results": {"why_null": "Most of this design's stacks have no gap, so charge can cross their interfaces and pin the line-up. The mean barriers are left null, as are those of each stack with no gap."}, "run_times": ["r²SCAN and HSE06 on the channel's crystal in our DFT code (8 atoms): 26 s on 16 vCPUs (Intel Xeon).", "melt, quench and vibrations of the glass with PET-MAD, 6 runs (88 atoms): 935 to 1,506 s each on 4 vCPUs (AMD EPYC).", "r²SCAN relaxation of the glass in our DFT code, 6 runs (88 atoms): 201 to 2,735 s each on 16 vCPUs (AMD EPYC, Intel Xeon).", "levels of the glass in our DFT code, once with HSE06 and twice with dielectric-dependent PBE0, 6 runs (88 atoms): 299 to 526 s each on 16 vCPUs (AMD EPYC, Intel Xeon).", "melt and quench of the insulator on the channel with PET-MAD, 10 runs (202 atoms): 509 to 1,329 s each on 16 vCPUs (AMD EPYC, Intel Xeon).", "r²SCAN relaxation of the stack in our DFT code, 10 runs (202 atoms): 204 to 875 s each on 16 vCPUs (AMD EPYC, Intel Xeon)."]}